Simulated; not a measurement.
{"formula": "Na2MgSn2S6", "space_group": "C2/m", "property": "effective masses", "method": {"name": "r²SCAN without spin–orbit coupling or phonons, as the bare bands' conductivity masses, averaged over each edge's carriers at 300 K", "program": "The DFT code and BoltzTraP2 26.3.1", "known_error": "In our tests against HSE06 with spin–orbit coupling, r²SCAN's mean masses were 8% off for the electrons of 12 semiconductors and 13% off for the holes of nine, which were mostly too light."}, "notes": ["A carrier's mass is the harmonic mean over directions.", "The distance to the next band is the least at one k-point, among the states within 0.1 eV of the edge.", "Coordinates of k are in the reciprocal axes of the conventional cell.", "The remaining notes are on the crystal's structure and ground state.", "The gap in r²SCAN is typically 20 to 30% too narrow, by our tests."], "structure": {"cell": {"a": 6.449, "b": 11.175, "c": 7.113, "beta": 107.79}, "sites": [["Na", "4g", 0, 0.165, 0], ["Mg", "2c", 0, 0, 0.5], ["Sn", "4h", 0, 0.3321, 0.5], ["S", "4i", 0.2681, 0, 0.2918], ["S", "8j", 0.2398, 0.1717, 0.7142]], "relaxed_in": "r²SCAN", "starting_structure": "a calculated one from the Alexandria database"}, "values": {"electron_mass_mₑ": 0.78, "electron_masses_by_direction_mₑ": {"along a": 0.49, "along b": 0.96, "normal to the ab plane": 1.2}, "electron_density_of_states_mass_mₑ": 1.5, "effective_density_of_conduction_states_at_300_K_per_cm3": 4.7e+19, "conduction_bottom_at": "zone-boundary point k = (0.5, 0.5, −0.5)", "distance_to_the_next_conduction_band_eV": 0.57, "hole_mass_mₑ": 0.79, "hole_masses_by_direction_mₑ": {"along a": 0.47, "along b": 0.63, "normal to the ab plane": 9.5}, "hole_density_of_states_mass_mₑ": 5.2, "effective_density_of_valence_states_at_300_K_per_cm3": 3e+20, "valence_top_at": "near k = (0.14, 0.43, −0.37)", "distance_to_the_next_valence_band_eV": 0.05}, "ground_state": {"method": "r²SCAN", "program": "dft", "energy_above_hull_meV_per_atom": 0, "magnetic_order": "none"}, "run_times": {"this_property": ["r²SCAN single point with band energies, 2 runs (11 atoms, 36 k-points): 12 s (bands at 1 k-point) and 19 s (bands at 72 k-points) on 4 vCPUs (Intel Xeon).", "r²SCAN single point with band energies, 4 runs (11 atoms, 36 k-points): from 7 s to 12 s (both of those: bands at 320 k-points) on 16 vCPUs, summing to 39 s.", "BoltzTraP2, band interpolation and Boltzmann transport (11 atoms, 7 bands, 582 irreducible k-points): 8 s on 4 vCPUs (AMD EPYC).", "Together these used 13 vCPU-minutes."]}}